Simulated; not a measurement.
{"formula": "TiW5", "space_group": "Cmmm", "property": "orbital make-up of the electronic states", "method": {"name": "r²SCAN, with Löwdin's projections of the states", "program": "our DFT code", "known_error": "In our tests on 61 crystals, our DFT code and VASP agreed within 0.05 eV on a centre and 1 point on a share nine times in ten, but another choice of orbitals often changes a share by 10 to 60% of itself, and typically moves a centre by 0.1 eV, or by 0.3 for an early metal's d and 0.7 for a metal's p."}, "notes": ["Our DFT code projects the states on free atoms' orbitals, made orthogonal by Löwdin's method, and our own script averages over energy, so counts and shares are approximate.", "A shell's centre is the mean energy of the middle 80% of its filled states, over all its element's atoms, and its marks are the means around their 10% and 90% points. Its count includes its share of the bonds, so a formally empty shell has one too.", "Energies are from the Fermi level, and states are counted down to −17 eV. A shell may have gaps between its marks, so its centre is a mean and needn't be a level. Weight in a distant band can pull a mark far out, and the centre too.", "Densities of states are of both spins, and are converged to about 5%, except beside narrow peaks and in dips. Those at the Fermi level are averaged over about 0.1 eV, so beside a steep edge they take in its tail.", "The rest of the states lies in shells that aren't named, such as most elements' outer s, or in no orbital, as between the atoms. Most metals' empty p shells aren't projected on, so their neighbours' counts and shares take in part of that weight.", "These states are calculated without spin–orbit coupling, which would split W 5d."], "caution": "The crystal's structure or ground state is in some doubt; see the notes after the results.", "values": {"filled_shells": {"Ti 3d": {"electrons_per_atom": 2.9, "centre_eV": -1.56, "lower_mark_eV": -4.0, "upper_mark_eV": -0.3}, "W 5d": {"electrons_per_atom": 5.0, "centre_eV": -2.59, "lower_mark_eV": -4.8, "upper_mark_eV": -0.8}}, "states_at_the_fermi_level_per_eV_per_atom": 0.5, "mean_states_per_eV_per_atom_in_ranges_from_the_fermi_level": {"−1.5 to 0 eV": 1.01, "−0.3 to 0 eV": 0.71, "0 to 0.3 eV": 0.43, "0 to 1.5 eV": 0.44}, "shares_at_the_fermi_level_percent": {"W 5d": 60, "Ti 3d": 20, "the rest": 20}, "states_at_the_fermi_level_per_eV_per_atom_of_its_element": {"Ti 3d": 0.6, "W 5d": 0.36}}, "structure": {"cell": {"a": 4.488, "b": 13.413, "c": 3.155}, "sites": [["Ti", "2a", 0, 0, 0], ["W", "2c", 0.5, 0, 0.5], ["W", "4i", 0, 0.3342, 0], ["W", "4j", 0, 0.1683, 0.5]], "relaxed_in": "r²SCAN", "starting_structure": "a calculated one from the Alexandria database"}, "ground_state": {"method": "r²SCAN", "program": "our DFT code", "energy_above_hull_meV_per_atom": 34, "magnetic_order": "none"}, "notes_on_the_results": {"notes": ["Within 1.5 eV of the Fermi level the density of states, per eV and atom and averaged over about 0.1 eV, is highest (1.34) at the lower end of that range. Within 1.5 eV of the Fermi level it is lowest (0.36) at +0.40 eV.", "The remaining notes are on the crystal's structure and ground state.", "The crystal lies 34 meV per atom above another structure of this formula, one built by analogy with a form of TiTaW₄, in space group Cmmm too but with its atoms arranged differently."]}, "run_times": {"this_property": ["Our DFT code, r²SCAN single point with density of states (6 atoms, 704 k-points, 5,376-point k-mesh for the density of states): 21 s on 16 vCPUs (AMD EPYC)."]}}